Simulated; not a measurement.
{"formula": "ScZr3Zn8", "space_group": "R3m", "property": "electric field gradients and quadrupole couplings", "method": {"name": "r²SCAN", "program": "dft", "known_error": "In our tests on 74 crystals, none a known magnet or with a U, 83 quadrupole couplings lay typically 10% from the measured ones, but small ones can be far off, and in four salts with nearly degenerate d orbitals Fe's Mössbauer splittings were mostly 1.6 to 3 times too large."}, "notes": ["The gradients are for atoms at rest. Vzz is the tensor's principal value of largest size. A coupling is the size of eQVzz/h, for the isotope's tabulated quadrupole moment Q (Stone, IAEA, INDC(NDS)-0833, 2021). A site's number counts its element's sites in the structure's order.", "The gradients are those of the magnetic state, whose order, uneven filling of the orbitals or slight distortion can give a site a gradient or an asymmetry that the structure's symmetry forbids. Where it makes a site's atoms differ, the largest is given. An NQR line leaves out the hyperfine field of that order, which would split it.", "The remaining notes are on the crystal's structure and ground state.", "r²SCAN can give a metal moments that are too large, or that the real one lacks, and can choose the wrong order."], "structure": {"cell": {"a": 5.199, "c": 25.488}, "sites": [["Sc", "3a", 0, 0, 0], ["Zr", "3a", 0, 0, 0.1257], ["Zr", "3a", 0, 0, 0.4991], ["Zr", "3a", 0, 0, 0.6237], ["Zn", "3a", 0, 0, 0.312], ["Zn", "3a", 0, 0, 0.812], ["Zn", "9b", 0.167, 0.833, 0.3952], ["Zn", "9b", 0.1667, 0.8333, 0.8957]], "relaxed_in": "r²SCAN", "starting_structure": "a calculated one from the Alexandria database"}, "values": {"sites": {"Sc": {"Vzz_1e21_V_per_m2": 0.0}, "Zr1": {"Vzz_1e21_V_per_m2": 0.39, "asymmetry": 0.0, "isotope": "91Zr", "quadrupole_coupling_size_MHz": 1.68, "highest_NQR_line_MHz": 0.504}, "Zr2": {"Vzz_1e21_V_per_m2": 0.15, "asymmetry": 0.0, "isotope": "91Zr", "quadrupole_coupling_size_MHz": 0.625, "highest_NQR_line_MHz": 0.187}, "Zr3": {"Vzz_1e21_V_per_m2": -0.47, "asymmetry": 0.0, "isotope": "91Zr", "quadrupole_coupling_size_MHz": 2.01, "highest_NQR_line_MHz": 0.602}, "Zn1": {"Vzz_1e21_V_per_m2": 2.87, "asymmetry": 0.0, "isotope": "67Zn", "quadrupole_coupling_size_MHz": 8.47, "highest_NQR_line_MHz": 2.54}, "Zn2": {"Vzz_1e21_V_per_m2": 4.19, "asymmetry": 0.0, "isotope": "67Zn", "quadrupole_coupling_size_MHz": 12.4, "highest_NQR_line_MHz": 3.71}, "Zn3": {"Vzz_1e21_V_per_m2": 3.5, "asymmetry": 0.25, "isotope": "67Zn", "quadrupole_coupling_size_MHz": 10.3, "highest_NQR_line_MHz": 3.06}, "Zn4": {"Vzz_1e21_V_per_m2": 3.52, "asymmetry": 0.22, "isotope": "67Zn", "quadrupole_coupling_size_MHz": 10.4, "highest_NQR_line_MHz": 3.09}}}, "ground_state": {"method": "r²SCAN", "program": "dft", "energy_above_hull_meV_per_atom": 15, "magnetic_order": "ferromagnetic"}, "notes_on_the_results": {"notes": ["At Sc, Vzz is under 0.005 in size, and is counted as zero.", "At Zr1, Zr2, Zr3, Zn1, Zn2, Zn3 and Zn4, a coarser mesh of k-points may change the gradient by up to a quarter, or by 0.04 × 10²¹ V/m² where it is small."]}, "run_times": {"this_property": ["r²SCAN single point with electric field gradients, 2 runs (12 atoms, spin-polarised): 38 s (500 k-points) and 58 s (864 k-points) on 16 vCPUs (AMD EPYC)."]}}